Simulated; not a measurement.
{"property": "binding of a point defect to a dislocation", "host": "Si", "host_structure": "diamond-cubic", "dislocation": "Frank partial of interstitial type", "burgers_vector": "1/3⟨111⟩, 3.14 Å long", "line": "⟨110⟩", "fault_plane": "{111}", "form": "5/7 ring, with every atom fourfold (rings as seen along the line)", "defect": "interstitial Ag", "series": ["Interstitials at the Frank partial of interstitial type in Si, by defect", "Interstitial Ag at the dislocations of Si, by dislocation", "Interstitial Ag at the Frank partial of interstitial type in diamond-cubic elements, by host"], "definition": "The defect's energy in the perfect crystal less that at its best place found at the core, each over the same cell without it, so that a positive value means attraction. The defect is defined by the atoms added and removed, and may take any shape. The main value has the Fermi level at the middle of each method's own gap, and on each side the charge that HSE06 makes stable there, among those found. The cores' own bands keep their filling.", "cell": "A periodic cell of 624 atoms, 15.4 Å long along the line, has two straight dislocations of opposite sign, joined by a ribbon of extrinsic stacking fault. Each lies 19 Å from the nearest other, and the cell was strained to cancel its mean stress, except along the line. One dislocation takes the defect.", "method": "Plane-wave PAW DFT in our DFT code, at 0 K, with no vibrations or spin–orbit coupling. Every run has a cutoff of 330 eV (the middle of its fade, and below the program's default for many elements) and Gaussian smearing of 0.01 eV. r²SCAN relaxed the structures, at its own lattice. The values in HSE06 and a dielectric-dependent r²SCAN hybrid (8.5% exact exchange, which is 1/ε∞ in r²SCAN) are single points on those. Each supercell's energy follows our DFT code's search for lower electronic states, magnetic ones included. The reference is a perfect supercell of 576 atoms with the same length along the line. Forces are under 0.02 eV/Å, at the k-point (¼, ¼, ¼). Charged cells have Kumagai and Oba's correction, with r²SCAN's static permittivity (a mean of 11.7), and the two cells are aligned by the potential at the atoms farthest from the cores. A charge counts only where our own test finds its carriers bound to the defect, and not spread through the cell or along a core. A carrier that only a hybrid's own relaxation would trap is missed.", "search": "At the core the learned potential PET-MAD made 96 relaxations, from unlike hollows and other places and from random leaps. At each charge of the main search another learned potential relaxed 76 starts. In 184 more in all, the interstitial had changed places with a near atom. DFT relaxed 16 structures: the lowest of those, and at other charges its own lowest. The perfect crystal was searched likewise, with 3 in DFT.", "known_errors": "This kind of calculation missed its small check against measurements. In Si, r²SCAN binds neutral O 44% and neutral B 90% more strongly than measured, and neutral Au 53% more weakly, though measurements average over sites. A weaker check of sites, mostly against images of nitride alloys, passed with 9 of 10: in eight cases in GaN, AlN and diamond (four from one experiment) r²SCAN puts the solute on the observed side of the core, as its size alone would, and in GaN it picks the dislocation that gathers more Al, but not the one that gathers more Mg. Binding energies in other hosts, and the charge levels, are unchecked. In 15 repeats, a cell with 1.8 times the atoms changed r²SCAN's binding by 0.025 eV (3%) on average, and by up to 0.08 eV (20%) for a charged dopant in GaAs. In 5, a longer line changed it by 0.016 eV (1%) on average. In 29 random cases, two searches from different seeds, one twice as wide and neither with exchanges of atoms, gave main values within 0.05 eV in 25. For a vacancy and an interstitial in SiC they differed by 0.6 and 0.7 eV (19 and 66%). In 6 cases the energy at some charge differed by over 0.1 eV, so the other charges and the levels are less sure. On 67 bindings in 14 semiconductors, r²SCAN in VASP differed by 0.024 eV (2%) on average, and at most by 0.18 eV (43%), for Cu in InP. That leaves out five in which VASP ended in another spin state, and those in which it gave no value. In 58 tests of r²SCAN, PBEsol and RPBE on small cells, these settings gave forces within 0.5% of those at 600 eV with the default cores.", "charge": {"at_the_core": 1, "in_the_perfect_crystal": 1}, "binding_energy_eV": {"r²SCAN": 1.05, "HSE06": 0.94, "dielectric-dependent r²SCAN hybrid": 1.01}, "agreement": "All find attraction. They span 0.11 eV, or 11% of their mean size.", "by_charge": {"+3": {"r²SCAN at the core": "leaves holes in a band", "r²SCAN in the perfect crystal": "not calculated"}, "+1": {"r²SCAN at the core": "5 Si at 2.43–2.78 Å, 0.0 μB", "r²SCAN in the perfect crystal": "10 Si at 2.50–2.79 Å, 0.0 μB", "binding_eV": {"r²SCAN": 1.05, "HSE06": 0.94}}, "0": {"r²SCAN at the core": "5 Si at 2.45–2.87 Å, 1.0 μB", "r²SCAN in the perfect crystal": "leaves electrons in a band"}, "−1": {"r²SCAN at the core": "6 Si at 2.45–3.03 Å, 0.0 μB, but not stable while the clean core is neutral, so the core itself may hold these carriers", "r²SCAN in the perfect crystal": "not calculated"}, "−3": {"r²SCAN at the core": "leaves electrons in a band", "r²SCAN in the perfect crystal": "not calculated"}}, "charge_levels": {"about": "Transitions between the charges that count, in eV above the perfect crystal's valence edge, so with no shallow, hydrogen-like ones. HSE06 has only the charges that r²SCAN makes stable in or near its gap, at the core or in the crystal. The core's are given only within the window in which the clean core stays neutral, as judged by the clean array's bands and by opening a bond to trap two carriers.", "r²SCAN": {"crystal's_gap": 0.77, "in_the_perfect_crystal": "none found", "window": [0.16, 0.42], "at_the_core": {"+1/0": 0.35}, "binding_eV_with_the_Fermi_level_at_the_window's_ends": [1.05, 1.12]}, "HSE06": {"crystal's_gap": 1.15, "in_the_perfect_crystal": "none found", "window": [0.19, 0.8], "at_the_core": {"+1/0": 0.59}, "binding_eV_with_the_Fermi_level_at_the_window's_ends": [0.94, 1.17]}}, "by_place": {"about": "r²SCAN's binding at each unlike place that it relaxed, with the charge +1 there and in the perfect crystal.", "columns": ["x from the core's middle (Å)", "y", "the clean site's volume (% over the crystal's)", "nearest atoms", "binding (eV)"], "rows": [[-1.8, -1.4, 2.5, "5 Si at 2.43–2.78 Å", 1.05], [0.0, -2.3, 1.6, "8 Si at 2.50–2.90 Å", 1.02], [-1.4, 1.2, 2.4, "5 Si at 2.36–2.86 Å", 1.0], [-2.3, 1.1, 6.6, "6 Si at 2.41–2.89 Å", 0.97], [-2.1, 1.2, 5.1, "7 Si at 2.44–2.97 Å", 0.96]]}, "structures_in_r²SCAN": {"about": "Of the main states. Atoms are given in Å from the guest, with z along the line, and at the core y normal to {111}. The crystal's nearest neighbours are 2.36 Å apart. An interstitial's clean site is the six nearest atoms of the clean cell. A Löwdin charge depends on its basis, and suits only a comparison of the two places.", "clean_core": {"period_ang": 3.85, "in_7.70_ang_of_line": {"rings_of_3_4_5_or_7_atoms": {"5": 4, "7": 6}, "atoms_without_their_four_usual_neighbours": {}}, "shortest_and_longest_bonds_ang": {"Si–Si": [2.26, 2.54]}, "least_and_greatest_bond_angle_deg": [86, 133]}, "at_the_core": {"ang_from_the_core's_middle": 2.3, "side": "away from the extra half-plane (stretched)", "clean_site's_Voronoi_volume_percent_over_the_crystal's": 2.5, "electron's_potential_energy_at_the_clean_site_over_the_far_atoms'_eV": -0.19, "nearest_atoms": "5 Si at 2.43–2.78 Å", "host_atoms_that_moved_over_0.3_bonds": 2, "Lowdin_charge_e": 0.7, "moment_added_to_the_cell_muB": 0.0, "charge_correction_eV": 0.05, "atoms": ["Ag 0.00 0.00 0.00", "Si -1.15 0.34 -2.11", "Si 0.03 -2.46 -0.35", "Si 1.80 1.13 1.44", "Si -0.70 1.40 2.07", "Si 0.39 2.12 -1.76", "Si 2.26 2.51 -0.36", "Si -3.07 0.43 1.72", "Si 1.71 0.79 -3.18", "Si -2.26 -2.99 -0.28", "Si 3.48 -0.63 1.43", "Si 1.04 -3.29 1.64", "Si -3.46 0.29 -2.11", "Si -0.01 0.22 4.06", "Si -0.14 -0.21 -4.11", "Si -3.27 -1.99 1.65", "Si 1.05 -3.41 -2.27"]}, "in_the_perfect_crystal": {"nearest_atoms": "10 Si at 2.50–2.79 Å", "host_atoms_that_moved_over_0.3_bonds": 0, "Lowdin_charge_e": 0.88, "moment_added_to_the_cell_muB": 0.0, "charge_correction_eV": 0.06, "atoms": ["Ag 0.00 0.00 0.00", "Si 1.18 -0.84 -2.03", "Si 0.00 2.50 0.00", "Si -2.35 -0.83 0.00", "Si 1.18 -0.83 2.04", "Si 1.14 1.60 -1.96", "Si -1.13 -1.61 -1.96", "Si -2.27 1.60 0.00", "Si 1.14 1.60 1.97", "Si -1.13 -1.61 1.97", "Si 2.27 -1.61 0.00"]}}, "run_times": ["r²SCAN relaxation of the host alone in the dipole's cell, with a search for lower electronic states, in our DFT code (624 atoms): 403 s on 32 vCPUs (AMD EPYC).", "a search of a defect's sites and shapes, with the learned potential PET-MAD, 2 runs (576 to 624 atoms): 388 to 506 s each on 16 vCPUs (AMD EPYC).", "r²SCAN relaxation of the defect in the dipole's cell, with a search for lower electronic states, in our DFT code, 3 runs (625 atoms): 528 to 3,154 s each on 32 vCPUs (AMD EPYC, Intel Xeon).", "relaxations with a learned potential, and not DFT, 13 runs (577 to 625 atoms): 6 to 25 s each on one shared H100.", "r²SCAN relaxation of the defect in the dipole's cell, with a search for lower electronic states, in our DFT code, 13 runs (625 atoms): 43 to 71 s each on one H100.", "r²SCAN relaxation of the host after the guest has left, in the dipole's cell, with a search for lower electronic states, in our DFT code, 3 runs (624 atoms): 30 to 42 s each on one H100.", "HSE06 single point of the defect in the dipole's cell, with a search for lower electronic states, in our DFT code, 3 runs (625 atoms): 60 to 71 s each on one H100.", "HSE06 single point of the host alone in the dipole's cell, with a search for lower electronic states, in our DFT code (624 atoms): 51 s on one H200.", "r²SCAN relaxation of carriers that the clean core traps, in the dipole's cell, with a search for lower electronic states, in our DFT code, 2 runs (624 atoms): 420 to 443 s each on 32 vCPUs (AMD EPYC).", "dielectric-dependent r²SCAN hybrid single point of the defect in the dipole's cell, with a search for lower electronic states, in our DFT code (625 atoms): 75 s on one H100.", "dielectric-dependent r²SCAN hybrid single point of the host alone in the dipole's cell, with a search for lower electronic states, in our DFT code (624 atoms): 70 s on one H100.", "r²SCAN relaxation of the host alone in the perfect supercell, with a search for lower electronic states, in our DFT code (576 atoms): 321 s on 32 vCPUs (AMD EPYC).", "r²SCAN relaxation of the defect in the perfect supercell, with a search for lower electronic states, in our DFT code, 3 runs (577 atoms): 418 to 653 s each on 32 vCPUs (AMD EPYC).", "HSE06 single point of the defect in the perfect supercell, with a search for lower electronic states, in our DFT code (577 atoms): 51 s on one H200.", "HSE06 single point of the host alone in the perfect supercell, with a search for lower electronic states, in our DFT code (576 atoms): 47 s on one H100.", "dielectric-dependent r²SCAN hybrid single point of the defect in the perfect supercell, with a search for lower electronic states, in our DFT code (577 atoms): 65 s on one H200.", "dielectric-dependent r²SCAN hybrid single point of the host alone in the perfect supercell, with a search for lower electronic states, in our DFT code (576 atoms): 56 s on one H200."]}